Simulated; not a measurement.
{"formula": "Ba2Pd4CuSb3", "space_group": "P-4m2", "property": "Bader charges", "method": {"name": "r²SCAN, with Bader's analysis of the density", "program": "our DFT code", "known_error": "In our tests on over 100 crystals, our DFT code's and VASP's mean charges of an element differed by 0.01 e in the median, and by about 0.3 e at most, in perchlorates, where our DFT code's match a calculation with all the electrons."}, "notes": ["Sites are numbered by element in the order of the structure's list, and are given only where an element's atoms differ by 0.05 e or more.", "A Bader charge is not an oxidation state: in a salt it's usually smaller, and in an alloy it also counts how the atoms share the space.", "Our own script averages the atoms' charges, and gives any maximum of the density on a bond between two like atoms of a non-metal or metalloid to those atoms.", "Electrons between the atoms, as in an electride, count as an atom's unless the density has a maximum there.", "The values leave out spin–orbit coupling."], "values": {"mean_charges_e": {"Ba": 1.29, "Pd": -0.6, "Cu": 0.04, "Sb": -0.08}, "charges_of_unlike_sites_e": {"Pd1": -0.5, "Pd2": -0.51, "Pd3": -0.69}, "mean_basin_volumes_Å3": {"Ba": 25.5, "Pd": 22.2, "Cu": 16.7, "Sb": 25.6}}, "structure": {"cell": {"a": 4.69, "c": 10.613}, "sites": [["Ba", "2g", 0, 0.5, 0.255], ["Pd", "1a", 0, 0, 0], ["Pd", "1b", 0.5, 0.5, 0], ["Pd", "2g", 0, 0.5, 0.6157], ["Cu", "1c", 0.5, 0.5, 0.5], ["Sb", "1d", 0, 0, 0.5], ["Sb", "2g", 0, 0.5, 0.8724]], "relaxed_in": "r²SCAN", "starting_structure": "a calculated one from the Alexandria database"}, "ground_state": {"method": "r²SCAN", "program": "our DFT code", "energy_above_hull_meV_per_atom": 26, "magnetic_order": "none"}, "run_times": {"this_property": ["Our DFT code, r²SCAN single point with Bader charges (10 atoms, 384 k-points): 56 s on 4 vCPUs (AMD EPYC)."]}}